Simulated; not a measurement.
{"formula": "NaPbMnCl6", "space_group": "C2", "property": "effective masses", "method": {"name": "r²SCAN+U+rVV10 without spin–orbit coupling or phonons, as the bare bands' conductivity masses, averaged over each edge's carriers at 300 K", "program": "The DFT code and BoltzTraP2 26.3.1", "known_error": "We have no test on magnets, whose masses depend strongly on the functional and the U."}, "notes": ["A carrier's mass is the harmonic mean over directions.", "The distance to the next band is the least at one k-point, among the states within 0.1 eV of the edge.", "A density-of-states mass is that of one band with both spins which would hold as many carriers.", "The moments are held in their order, which a real crystal may have lost at 300 K. Another order, even of nearly the same energy, can halve or double a heavy mass.", "These masses can depend strongly on the U, and with the same U two codes differed by a quarter in one of our tests. Real carriers in such a crystal may hop as small polarons, which are left out.", "Coordinates of k are in the reciprocal axes of the conventional cell.", "The remaining notes are on the crystal's structure and ground state.", "In our tests on five chlorides and bromides, the gap in r²SCAN with a U was up to 1.5 eV too narrow.", "r²SCAN+U+rVV10 can choose the wrong magnetic order, or give one to a crystal that really has none."], "caution": "Some of these results are doubtful; see the notes after them.", "structure": {"cell": {"a": 6.725, "b": 11.396, "c": 6.081, "beta": 91.11}, "sites": [["Na", "2a", 0, 0, 0], ["Pb", "2b", 0, 0.3182, 0.5], ["Mn", "2a", 0, 0.6621, 0], ["Cl", "4c", 0.14, 0.809, 0.2234], ["Cl", "4c", 0.1498, 0.5201, 0.218], ["Cl", "4c", 0.1905, 0.1565, 0.2532]], "relaxed_in": "r²SCAN+U+rVV10 (U = 1.7 eV on Mn)", "starting_structure": "a calculated one from the Alexandria database"}, "values": {"electron_mass_mₑ": 2.5, "electron_masses_by_direction_mₑ": {"at 9° from [101]": 1.1, "along b": 5.5, "at 3° from [10−1]": 7.1}, "electron_density_of_states_mass_mₑ": 3.1, "effective_density_of_conduction_states_at_300_K_per_cm3": 1.3e+20, "conduction_bottom_at": "near k = (0, 0.22, 0)", "distance_to_the_next_conduction_band_of_its_spin_eV": 4.05, "distance_to_the_conduction_bottom_of_the_other_spin_eV": 2.67, "hole_mass_mₑ": 0.99, "hole_masses_by_direction_mₑ": {"at 14° from [10−1]": 0.67, "along b": 0.99, "at 20° from [101]": 1.9}, "hole_density_of_states_mass_mₑ": 1.0, "effective_density_of_valence_states_at_300_K_per_cm3": 2.5e+19, "valence_top_at": "near k = (0.24, 0, −0.44)", "distance_to_the_next_valence_band_of_its_spin_eV": 0.32, "distance_to_the_valence_top_of_the_other_spin_eV": 0.18}, "ground_state": {"method": "r²SCAN+U+rVV10", "program": "dft", "energy_above_hull_meV_per_atom": 45, "magnetic_order": "ferromagnetic"}, "notes_on_the_results": {"notes": ["HSE06 puts the conduction bottom at Γ, so the electrons' masses may differ from these.", "The gap of these bands, 0.49 eV, is well under HSE06's, 1.34, but HSE06 can overstate the gaps of such compounds, so either may be the nearer.", "The real crystal may be a metal, without these band edges.", "The remaining notes are on the crystal's structure and ground state.", "The crystal's relaxation began in space group P312 with 9 atoms in the primitive cell, and didn't keep that symmetry."]}, "run_times": {"this_property": ["r²SCAN+U+rVV10 single point with band energies, 6 runs (9 atoms, 192 k-points, spin-polarised): from 17 s (bands at 2 k-points) to 40 s (bands at 320 k-points) on 16 vCPUs, summing to 2.9 min.", "BoltzTraP2, band interpolation and Boltzmann transport (9 atoms, 4 bands, 594 irreducible k-points): 6 s on 4 vCPUs (AMD EPYC).", "Together these used 47 vCPU-minutes."]}}